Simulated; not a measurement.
{"material": "Ru on CdZnTe₂(110)", "family": "semiconductors under one contact", "design": {"semiconductor": "CdZnTe2", "face": "(110)", "contact": "Ru"}, "name": "Ru on CdZnTe₂(110)", "semiconductor": "CdZnTe2", "semiconductor_face": "(110)", "contact": "Ru", "contact_structure": "hcp", "contact_space_group": "P6_3/mmc", "spin": "none, so any magnetic order is left out", "terminating_element": null, "segregated_element": null, "method": "Periodic cells of alternating semiconductor and contact, each with two interfaces and its own orientation of the contact, which takes the strain. The learned potential PET-MAD chose each cell's endings and arrangement. Our DFT code then relaxed all but the semiconductor's middle in r²SCAN (PAW, 480 eV). A barrier joins r²SCAN's Fermi level to the bulk's HSE06 band edges through the electrostatic potential in that middle, with spin–orbit coupling in the valence edge. It and the interface energy are means of the cell's two interfaces. The interface energy is against the bulk semiconductor and the strained contact, whose strain energy is the learned potential's, at the chemical potentials given, which are in the middle of any range that is left free, and against the pure element for any added atoms. That with no reservoir has each cell at the potentials that favour it least, of those that the two crystals allow with the difference between the two mixed elements held as given. A relaxation has settled once its forces are under 0.12 eV/Å and the next step promises under 0.03 eV, or once they are under 0.35 eV/Å and two steps have gained under 0.03 eV.", "check_against_measurements": {"summary": "The calculated electron barriers were compared with 84 published values, for cleanly laid metals and a few silicides on 16 semiconductors, and their difference between two semiconductors under one contact was 0.42 eV off (root mean square), or 0.38 eV without two partly finished cases. Diamond, SiC, GaN and ZnO were then set aside, as their barriers had been 0.6 to 1.2 eV off in separate checks of changing the contact, and on the other eleven it was 0.30 eV off, against 0.58 eV for predicting none, with barriers that were 0.16 eV too low on average, and nearly 0.4 eV on ZnS, ZnTe and CdTe. The difference between two contacts on one III–V crystal was worse than predicting none, and so was that between two nitrides or other such compounds on Si or Ge. On Ge, counting a later comparison, six of the seven contacts that were calculated under 0.35 eV measure 0.49 to 0.60. The ordered alloys, InAs, GaSb, AlSb, AlP, BP, BAs, BeTe, CdSe, the polar faces of CdS, compound contacts on any of these but Si and Ge, hole barriers, interface energies and the effect of changing the face are unchecked.", "properties": {"electron barrier": {"bar": "missed, with an error in a change of 0.42 eV, against a bar of 0.40 and 1.50 for predicting no change, once two partly finished cases are counted", "least_change_taken_as_resolved": "0.45 eV"}}, "failed": {"a barrier's change between two contacts on one III–V crystal": "an error in a change of 0.22 eV, against a bar of 0.40 and 0.17 for predicting no change", "a barrier's change between two nitrides or other such compounds on Si or Ge": "an error in a change of 0.36 eV, against a bar of 0.40 and 0.26 for predicting no change"}}, "notes": ["every interface is clean and at 0 K; the search lets the outer 3 to 4 Å of each crystal mix, which for a reactive metal can take up most or all of the contact, as that may be only 11 Å thick", "the search is short and can miss the lowest arrangement, and the barriers have no image lowering or band bending", "the k-mesh is shifted to leave out the zone's centre, so states at a band's very edge aren't sampled; a negative barrier means that the Fermi level lies in the band, and its size is rough", "VASP supplied the band edges' small steps from the k-mesh to the true extrema, and the spin–orbit shift", "the two mixed elements' chemical potentials differ as the energies of formation of CdTe and ZnTe do, or as nearly as the contact allows", "CdZnTe₂ is an ordered crystal, which stands for the alloy with equal parts", "a parent compound's calculated gap is 0.2 to 0.4 eV too narrow, so this crystal's is probably narrower than the real alloy's"], "electron_barrier_eV": 0.61, "hole_barrier_eV": 0.87, "hse06_band_gap_eV": 1.48, "interface_energy_J_per_m2": 1.65, "interface_energy_with_no_reservoir_J_per_m2": 1.77, "values_are": "means over the cells", "cells_without_a_result": 0, "barrier_standard_error_eV": 0.14, "barrier_standard_error_is": "from the difference between a cell's two interfaces", "chemical_potentials_against_the_elements_eV": {"Cd": -0.56, "Zn": -0.56, "Te": -0.56, "Ru": 0.0}, "cells": [{"contact_face": "(10-10)", "contact_strains_percent": [1.0, -2.1], "area_angstrom2": 114.0, "formula": "Cd24Ru118Te55Zn28", "electron_barrier_eV": 0.64, "hole_barrier_eV": 0.84, "interface_energy_J_per_m2": 1.75, "rough_electron_barriers_at_the_semiconductors_upper_and_lower_faces_from_the_field_in_its_middle_eV": [0.93, 0.35], "k_mesh": [4, 2, 1], "largest_force_eV_per_angstrom": 0.053, "relaxation_settled": true, "thickest_mixed_layer_angstrom": 0.0, "contact_atoms": 118, "contact_atoms_over_3.6_angstrom_from_the_semiconductors": 76, "structure_from_the_learned_potential": {"lattice_angstrom": [[-8.936, 0.0, 0.0], [-4.468, -12.753, 0.0], [-0.606, 5.128, 43.519]], "species": ["Ru", "Ru", "Ru", "Ru", "Ru", "Ru", "Ru", "Ru", "Ru", "Ru", "Ru", "Ru", "Ru", "Ru", "Ru", "Ru", "Ru", "Ru", "Ru", "Ru", "Ru", "Ru", "Ru", "Ru", "Ru", "Ru", "Ru", "Ru", "Ru", "Ru", "Ru", "Ru", "Ru", "Ru", "Ru", "Ru", "Ru", "Ru", "Ru", "Ru", "Te", "Zn", "Te", "Zn", "Te", "Te", "Zn", "Zn", "Te", "Te", "Te", "Te", "Te", "Cd", "Te", "Cd", "Cd", "Cd", "Zn", "Te", "Zn", "Te", "Zn", "Te", "Zn", "Te", "Te", "Cd", "Te", "Cd", "Te", "Cd", "Te", "Cd", "Zn", "Te", "Zn", "Te", "Zn", "Te", "Zn", "Te", "Te", "Cd", "Te", "Cd", "Te", "Cd", "Te", "Cd", "Zn", "Te", "Zn", "Te", "Zn", "Te", "Zn", "Te", "Te", "Cd", "Te", "Cd", "Te", "Cd", "Te", "Cd", "Zn", "Te", "Zn", "Te", "Zn", "Te", "Zn", "Te", "Te", "Cd", "Te", "Cd", "Te", "Cd", "Te", "Cd", "Zn", "Zn", "Te", "Te", "Zn", "Zn", "Te", "Te", "Cd", "Cd", "Cd", "Te", "Te", "Te", "Te", "Cd", "Te", "Te", "Te", "Te", "Zn", "Te", "Zn", "Ru", "Zn", "Zn", "Ru", "Ru", "Ru", "Ru", "Ru", "Ru", "Ru", "Ru", "Ru", "Ru", "Ru", "Ru", "Ru", "Ru", "Ru", "Ru", "Ru", "Ru", "Ru", "Ru", "Ru", "Ru", "Ru", "Ru", "Ru", "Ru", "Ru", "Ru", "Ru", "Ru", "Ru", "Ru", "Ru", "Ru", "Ru", "Ru", "Ru", "Ru", "Ru", "Ru", "Ru", "Ru", "Ru", "Ru", "Ru", "Ru", "Ru", "Ru", "Ru", "Ru", "Ru", "Ru", "Ru", "Ru", "Ru", "Ru", "Ru", "Ru", "Ru", "Ru", "Ru", "Ru", "Ru", "Ru", "Ru", "Ru", "Ru", "Ru", "Ru", "Ru", "Ru", "Ru", "Ru", "Ru", "Ru", "Ru", "Ru"], "cartesian_positions_angstrom": [[-11.371, -11.502, -17.774], [-7.353, -10.214, -17.76], [-9.14, -5.136, -17.764], [-5.11, -3.866, -17.755], [-3.325, -8.943, -17.753], [-8.241, -7.663, -17.756], [-1.1, -2.554, -17.758], [-6.013, -1.285, -17.737], [-4.224, -6.402, -17.737], [-1.988, -0.02, -17.734], [-7.57, -3.212, -17.019], [-3.563, -1.938, -16.989], [-4.888, -10.857, -16.983], [-2.66, -4.494, -16.969], [-9.802, -9.589, -16.958], [-10.704, -7.041, -16.958], [-6.677, -5.769, -16.954], [-8.908, -12.126, -16.954], [-8.462, -0.647, -16.948], [-5.784, -8.302, -16.933], [-9.588, -3.859, -15.539], [-11.816, -10.257, -15.512], [-7.807, -8.926, -15.493], [-6.883, -11.474, -15.478], [-5.545, -2.628, -15.462], [-8.704, -6.408, -15.452], [-1.528, -1.327, -15.448], [-3.76, -7.652, -15.444], [-10.917, -12.751, -15.44], [-4.661, -5.144, -15.425], [-7.151, -4.494, -14.725], [-3.974, -0.68, -14.693], [-3.088, -3.233, -14.693], [-8.029, -1.979, -14.659], [-5.254, -9.552, -14.67], [-10.296, -8.323, -14.614], [-9.324, -10.832, -14.604], [-4.455, -12.145, -14.565], [-2.158, -5.761, -14.533], [-6.249, -7.002, -14.486], [-5.963, -1.347, -13.146], [-9.124, -3.796, -13.044], [-6.676, -12.495, -13.012], [-4.076, -6.914, -12.986], [-7.213, -9.154, -12.986], [-11.416, -10.259, -12.95], [-9.255, -6.756, -12.8], [-8.948, -1.208, -12.483], [-2.714, -4.359, -12.299], [-6.861, -5.317, -12.242], [-4.498, -7.708, -10.234], [-9.192, -7.7, -10.103], [-4.338, -1.346, -9.99], [-6.364, -3.256, -9.988], [-8.713, -1.568, -9.905], [-11.324, -9.514, -9.95], [-2.164, -2.995, -9.683], [-6.837, -9.198, -9.837], [-8.98, -6.383, -7.799], [-11.143, -11.286, -7.837], [-4.495, -6.428, -7.846], [-6.689, -11.233, -7.906], [-4.434, -0.02, -7.775], [-6.715, -4.974, -7.811], [-8.908, 0.057, -7.769], [-2.272, -4.964, -7.756], [-8.936, -7.841, -5.585], [-11.169, -9.564, -5.585], [-4.468, -7.841, -5.585], [-6.702, -9.564, -5.585], [-4.468, -1.464, -5.585], [-6.702, -3.188, -5.585], [-8.936, -1.464, -5.585], [-2.234, -3.188, -5.585], [-8.936, -6.376, -3.351], [-11.169, -11.288, -3.351], [-4.468, -6.376, -3.351], [-6.702, -11.288, -3.351], [-4.468, 0.0, -3.351], [-6.702, -4.912, -3.351], [-8.936, 0.0, -3.351], [-2.234, -4.912, -3.351], [-8.936, -7.841, -1.117], [-11.169, -9.564, -1.117], [-4.468, -7.841, -1.117], [-6.702, -9.564, -1.117], [-4.468, -1.464, -1.117], [-6.702, -3.188, -1.117], [-8.936, -1.464, -1.117], [-2.234, -3.188, -1.117], [-8.936, -6.376, 1.117], [-11.169, -11.288, 1.117], [-4.468, -6.376, 1.117], [-6.702, -11.288, 1.117], [-4.468, 0.0, 1.117], [-6.702, -4.912, 1.117], [-8.936, 0.0, 1.117], [-2.234, -4.912, 1.117], [-8.936, -7.841, 3.351], [-11.169, -9.564, 3.351], [-4.468, -7.841, 3.351], [-6.702, -9.564, 3.351], [-4.468, -1.464, 3.351], [-6.702, -3.188, 3.351], [-8.936, -1.464, 3.351], [-2.234, -3.188, 3.351], [-8.936, -6.376, 5.585], [-11.169, -11.288, 5.585], [-4.468, -6.376, 5.585], [-6.702, -11.288, 5.585], [-4.468, 0.0, 5.585], [-6.702, -4.912, 5.585], [-8.936, 0.0, 5.585], [-2.234, -4.912, 5.585], [-8.902, -7.792, 7.848], [-11.147, -9.48, 7.743], [-4.473, -7.803, 7.833], [-6.686, -9.56, 7.807], [-4.495, -1.494, 7.798], [-6.691, -3.307, 7.928], [-8.908, -1.535, 7.731], [-2.245, -3.206, 7.834], [-4.58, -6.153, 9.934], [-8.822, -6.154, 9.975], [-6.643, -11.474, 9.915], [-11.16, -11.274, 9.912], [-8.806, -0.101, 9.967], [-4.528, -0.086, 10.072], [-2.237, -4.853, 10.157], [-6.691, -4.711, 10.352], [-2.254, -2.476, 11.769], [-6.607, -9.474, 11.74], [-11.271, -9.426, 11.937], [-8.526, -1.711, 11.976], [-8.898, -7.98, 12.172], [-4.524, -7.703, 12.232], [-4.665, -1.288, 12.359], [-7.267, -1.042, 14.45], [-12.107, -10.616, 14.6], [-8.039, -11.177, 14.752], [-5.952, -4.375, 14.776], [-10.045, -5.757, 14.793], [-8.968, -8.383, 14.829], [-2.034, -2.732, 14.835], [-4.929, -7.43, 14.844], [-10.226, -11.515, 16.302], [-4.86, -1.264, 16.301], [-5.244, -12.749, 16.329], [-7.965, -5.094, 16.365], [-11.097, -8.93, 16.376], [-6.162, -10.172, 16.386], [-3.912, -3.79, 16.39], [-8.843, -2.502, 16.41], [-3.062, -6.386, 16.425], [-7.024, -7.681, 16.451], [-5.489, -5.75, 17.134], [-8.634, -9.582, 17.144], [-6.401, -3.139, 17.152], [-7.709, -12.203, 17.172], [-9.505, -7.041, 17.159], [-12.679, -10.868, 17.18], [-10.406, -4.45, 17.19], [-7.288, -0.644, 17.212], [-4.594, -8.312, 17.21], [-2.414, -1.787, 17.226], [-10.646, -10.2, 18.657], [-8.391, -3.822, 18.683], [-6.626, -8.937, 18.687], [-3.491, -5.1, 18.688], [-7.507, -6.373, 18.687], [-11.523, -7.648, 18.697], [-9.739, -12.755, 18.715], [-5.739, -11.478, 18.714], [-4.376, -2.539, 18.719], [-9.307, -1.268, 18.725], [-5.946, -4.462, 19.445], [-9.968, -5.732, 19.458], [-12.216, -12.111, 19.475], [-8.198, -10.838, 19.468], [-9.073, -8.3, 19.461], [-5.051, -7.018, 19.469], [-6.828, -1.904, 19.48], [-4.156, -9.568, 19.478], [-1.92, -3.188, 19.482], [-2.825, -0.628, 19.54], [-5.271, -12.744, 21.07], [-10.192, -11.48, 21.032], [-6.169, -10.207, 21.034], [-8.852, -2.54, 21.039], [-4.836, -1.272, 21.072], [-3.04, -6.371, 21.049], [-7.956, -5.097, 21.037], [-3.946, -3.815, 21.031], [-11.08, -8.926, 21.037], [-7.066, -7.649, 21.042], [-2.374, -1.913, 21.854], [-7.286, -0.635, 21.853], [-7.734, -12.107, 21.859], [-10.417, -4.456, 21.838], [-6.399, -3.189, 21.843], [-4.608, -8.288, 21.836], [-9.518, -7.012, 21.837], [-5.5, -5.733, 21.835], [-12.64, -10.833, 21.855], [-8.628, -9.567, 21.837], [-9.297, -1.277, 23.398], [-9.745, -12.749, 23.405], [-5.72, -11.472, 23.409], [-8.404, -3.819, 23.396], [-4.384, -2.551, 23.405], [-11.527, -7.649, 23.388], [-7.509, -6.371, 23.396], [-3.491, -5.096, 23.397], [-10.632, -10.2, 23.412], [-6.62, -8.923, 23.393], [-1.925, -3.19, 24.2], [-6.838, -1.914, 24.191], [-2.82, -0.638, 24.195], [-9.964, -5.733, 24.189], [-5.947, -4.459, 24.206], [-4.161, -9.546, 24.186], [-9.074, -8.279, 24.187], [-5.055, -7.015, 24.186], [-12.195, -12.122, 24.197], [-8.177, -10.841, 24.197]]}, "structure_relaxed_in_r2scan": {"lattice_angstrom": [[-8.936, 0.0, 0.0], [-4.468, -12.753, 0.0], [-0.6, 5.112, 43.515]], "species": ["Ru", "Ru", "Ru", "Ru", "Ru", "Ru", "Ru", "Ru", "Ru", "Ru", "Ru", "Ru", "Ru", "Ru", "Ru", "Ru", "Ru", "Ru", "Ru", "Ru", "Ru", "Ru", "Ru", "Ru", "Ru", "Ru", "Ru", "Ru", "Ru", "Ru", "Ru", "Ru", "Ru", "Ru", "Ru", "Ru", "Ru", "Ru", "Ru", "Ru", "Te", "Zn", "Te", "Zn", "Te", "Te", "Zn", "Zn", "Te", "Te", "Te", "Te", "Te", "Cd", "Te", "Cd", "Cd", "Cd", "Zn", "Te", "Zn", "Te", "Zn", "Te", "Zn", "Te", "Te", "Cd", "Te", "Cd", "Te", "Cd", "Te", "Cd", "Zn", "Te", "Zn", "Te", "Zn", "Te", "Zn", "Te", "Te", "Cd", "Te", "Cd", "Te", "Cd", "Te", "Cd", "Zn", "Te", "Zn", "Te", "Zn", "Te", "Zn", "Te", "Te", "Cd", "Te", "Cd", "Te", "Cd", "Te", "Cd", "Zn", "Te", "Zn", "Te", "Zn", "Te", "Zn", "Te", "Te", "Cd", "Te", "Cd", "Te", "Cd", "Te", "Cd", "Zn", "Zn", "Te", "Te", "Zn", "Zn", "Te", "Te", "Cd", "Cd", "Cd", "Te", "Te", "Te", "Te", "Cd", "Te", "Te", "Te", "Te", "Zn", "Te", "Zn", "Ru", "Zn", "Zn", "Ru", "Ru", "Ru", "Ru", "Ru", "Ru", "Ru", "Ru", "Ru", "Ru", "Ru", "Ru", "Ru", "Ru", "Ru", "Ru", "Ru", "Ru", "Ru", "Ru", "Ru", "Ru", "Ru", "Ru", "Ru", "Ru", "Ru", "Ru", "Ru", "Ru", "Ru", "Ru", "Ru", "Ru", "Ru", "Ru", "Ru", "Ru", "Ru", "Ru", "Ru", "Ru", "Ru", "Ru", "Ru", "Ru", "Ru", "Ru", "Ru", "Ru", "Ru", "Ru", "Ru", "Ru", "Ru", "Ru", "Ru", "Ru", "Ru", "Ru", "Ru", "Ru", "Ru", "Ru", "Ru", "Ru", "Ru", "Ru", "Ru", "Ru", "Ru", "Ru", "Ru", "Ru", "Ru", "Ru", "Ru"], "cartesian_positions_angstrom": [[-11.374, -11.492, -17.746], [-7.348, -10.194, -17.751], [-9.148, -5.118, -17.739], [-5.114, -3.87, -17.749], [-3.32, -8.933, -17.754], [-8.241, -7.652, -17.751], [-1.107, -2.554, -17.745], [-6.017, -1.27, -17.734], [-4.224, -6.39, -17.726], [-1.981, -0.003, -17.717], [-7.57, -3.203, -16.997], [-3.558, -1.932, -16.958], [-4.89, -10.842, -16.951], [-2.672, -4.482, -16.938], [-9.807, -9.58, -16.947], [-10.709, -7.028, -16.955], [-6.693, -5.754, -16.946], [-8.91, -12.112, -16.965], [-8.477, -0.646, -16.94], [-5.788, -8.285, -16.933], [-9.595, -3.836, -15.516], [-11.805, -10.224, -15.513], [-7.81, -8.914, -15.512], [-6.891, -11.474, -15.466], [-5.562, -2.62, -15.478], [-8.731, -6.405, -15.431], [-1.534, -1.287, -15.42], [-3.761, -7.644, -15.459], [-10.923, -12.746, -15.46], [-4.691, -5.124, -15.402], [-7.179, -4.486, -14.7], [-4.012, -0.651, -14.694], [-3.094, -3.222, -14.685], [-8.012, -1.946, -14.651], [-5.264, -9.524, -14.653], [-10.296, -8.302, -14.608], [-9.329, -10.808, -14.567], [-4.43, -12.09, -14.515], [-2.212, -5.753, -14.545], [-6.269, -7.01, -14.497], [-5.876, -1.544, -13.113], [-9.137, -3.708, -13.018], [-6.671, -12.596, -13.002], [-4.098, -7.012, -13.0], [-7.301, -9.265, -13.009], [-11.485, -10.612, -12.933], [-9.309, -6.723, -12.776], [-8.798, -1.096, -12.459], [-2.73, -4.363, -12.307], [-6.861, -5.36, -12.253], [-4.466, -7.723, -10.248], [-9.191, -7.725, -10.1], [-4.317, -1.351, -9.965], [-6.34, -3.276, -10.046], [-8.66, -1.548, -9.9], [-11.31, -9.565, -10.058], [-2.11, -2.97, -9.718], [-6.817, -9.179, -9.871], [-8.976, -6.388, -7.809], [-11.125, -11.265, -7.852], [-4.481, -6.427, -7.859], [-6.673, -11.213, -7.921], [-4.421, -0.007, -7.773], [-6.704, -4.972, -7.825], [-8.892, 0.078, -7.77], [-2.258, -4.948, -7.778], [-8.936, -7.841, -5.585], [-11.169, -9.564, -5.585], [-4.468, -7.841, -5.585], [-6.702, -9.564, -5.585], [-4.468, -1.464, -5.585], [-6.702, -3.188, -5.585], [-8.936, -1.464, -5.585], [-2.234, -3.188, -5.585], [-8.936, -6.376, -3.351], [-11.169, -11.288, -3.351], [-4.468, -6.376, -3.351], [-6.702, -11.288, -3.351], [-4.468, 0.0, -3.351], [-6.702, -4.912, -3.351], [-8.936, 0.0, -3.351], [-2.234, -4.912, -3.351], [-8.936, -7.841, -1.117], [-11.169, -9.564, -1.117], [-4.468, -7.841, -1.117], [-6.702, -9.564, -1.117], [-4.468, -1.464, -1.117], [-6.702, -3.188, -1.117], [-8.936, -1.464, -1.117], [-2.234, -3.188, -1.117], [-8.936, -6.376, 1.117], [-11.169, -11.288, 1.117], [-4.468, -6.376, 1.117], [-6.702, -11.288, 1.117], [-4.468, 0.0, 1.117], [-6.702, -4.912, 1.117], [-8.936, 0.0, 1.117], [-2.234, -4.912, 1.117], [-8.936, -7.841, 3.351], [-11.169, -9.564, 3.351], [-4.468, -7.841, 3.351], [-6.702, -9.564, 3.351], [-4.468, -1.464, 3.351], [-6.702, -3.188, 3.351], [-8.936, -1.464, 3.351], [-2.234, -3.188, 3.351], [-8.936, -6.376, 5.585], [-11.169, -11.288, 5.585], [-4.468, -6.376, 5.585], [-6.702, -11.288, 5.585], [-4.468, 0.0, 5.585], [-6.702, -4.912, 5.585], [-8.936, 0.0, 5.585], [-2.234, -4.912, 5.585], [-8.902, -7.797, 7.842], [-11.156, -9.471, 7.745], [-4.486, -7.81, 7.823], [-6.696, -9.576, 7.83], [-4.497, -1.496, 7.795], [-6.702, -3.292, 7.928], [-8.919, -1.529, 7.736], [-2.25, -3.212, 7.857], [-4.595, -6.15, 9.913], [-8.829, -6.146, 9.958], [-6.676, -11.48, 9.945], [-11.175, -11.264, 9.911], [-8.821, -0.084, 9.975], [-4.566, -0.102, 10.091], [-2.246, -4.858, 10.175], [-6.698, -4.712, 10.329], [-2.265, -2.458, 11.781], [-6.629, -9.476, 11.771], [-11.293, -9.397, 11.923], [-8.528, -1.72, 11.963], [-8.916, -7.983, 12.187], [-4.556, -7.703, 12.224], [-4.705, -1.34, 12.345], [-7.282, -1.046, 14.442], [-12.091, -10.613, 14.598], [-7.999, -11.208, 14.769], [-5.918, -4.455, 14.791], [-10.028, -5.75, 14.795], [-8.974, -8.378, 14.831], [-2.042, -2.714, 14.847], [-4.914, -7.489, 14.835], [-10.222, -11.487, 16.3], [-4.877, -1.273, 16.312], [-5.222, -12.741, 16.346], [-7.964, -5.074, 16.371], [-11.093, -8.93, 16.369], [-6.157, -10.154, 16.385], [-3.898, -3.803, 16.401], [-8.82, -2.525, 16.405], [-3.073, -6.373, 16.42], [-7.023, -7.688, 16.444], [-5.494, -5.748, 17.149], [-8.644, -9.576, 17.147], [-6.401, -3.153, 17.163], [-7.713, -12.217, 17.174], [-9.514, -7.023, 17.163], [-12.651, -10.864, 17.182], [-10.395, -4.464, 17.194], [-7.282, -0.643, 17.216], [-4.582, -8.298, 17.213], [-2.408, -1.767, 17.217], [-10.638, -10.211, 18.675], [-8.39, -3.812, 18.692], [-6.612, -8.934, 18.683], [-3.495, -5.098, 18.683], [-7.506, -6.381, 18.697], [-11.518, -7.652, 18.715], [-9.726, -12.754, 18.746], [-5.733, -11.484, 18.747], [-4.371, -2.538, 18.745], [-9.306, -1.271, 18.754], [-5.946, -4.463, 19.453], [-9.958, -5.737, 19.453], [-12.222, -12.114, 19.478], [-8.203, -10.826, 19.469], [-9.072, -8.302, 19.463], [-5.051, -7.022, 19.48], [-6.804, -1.902, 19.493], [-4.15, -9.562, 19.476], [-1.897, -3.193, 19.485], [-2.816, -0.632, 19.555], [-5.269, -12.746, 21.084], [-10.195, -11.484, 21.044], [-6.168, -10.208, 21.043], [-8.835, -2.54, 21.047], [-4.825, -1.272, 21.084], [-3.037, -6.371, 21.045], [-7.953, -5.103, 21.043], [-3.933, -3.822, 21.037], [-11.079, -8.927, 21.048], [-7.062, -7.649, 21.053], [-2.37, -1.916, 21.859], [-7.282, -0.636, 21.856], [-7.728, -12.109, 21.859], [-10.412, -4.453, 21.83], [-6.392, -3.193, 21.839], [-4.598, -8.287, 21.842], [-9.513, -7.014, 21.84], [-5.499, -5.736, 21.839], [-12.638, -10.832, 21.856], [-8.619, -9.568, 21.835], [-9.294, -1.274, 23.41], [-9.738, -12.75, 23.416], [-5.722, -11.472, 23.423], [-8.4, -3.824, 23.4], [-4.384, -2.552, 23.413], [-11.521, -7.65, 23.407], [-7.504, -6.376, 23.409], [-3.483, -5.102, 23.402], [-10.628, -10.203, 23.422], [-6.619, -8.925, 23.409], [-1.916, -3.195, 24.185], [-6.833, -1.916, 24.186], [-2.815, -0.641, 24.2], [-9.96, -5.735, 24.19], [-5.937, -4.463, 24.193], [-4.158, -9.55, 24.187], [-9.072, -8.281, 24.195], [-5.052, -7.014, 24.191], [-12.197, -12.121, 24.196], [-8.177, -10.84, 24.197]]}}, {"contact_face": "(0001)", "contact_strains_percent": [4.2, -4.0], "area_angstrom2": 114.0, "formula": "Cd24Ru126Te55Zn28", "electron_barrier_eV": 0.58, "hole_barrier_eV": 0.9, "interface_energy_J_per_m2": 1.55, "depth_of_the_deepest_atom_whose_bonding_differs_from_the_bulks_angstrom": 4.3, "k_mesh": [4, 2, 1], "largest_force_eV_per_angstrom": 0.077, "relaxation_settled": true, "thickest_mixed_layer_angstrom": 0.0, "contact_atoms": 126, "contact_atoms_over_3.6_angstrom_from_the_semiconductors": 90, "structure_from_the_learned_potential": {"lattice_angstrom": [[4.468, 6.376, 0.0], [-13.403, 6.376, 0.0], [0.539, 3.137, 44.2]], "species": ["Ru", "Ru", "Ru", "Ru", "Ru", "Ru", "Ru", "Ru", "Ru", "Ru", "Ru", "Ru", "Ru", "Ru", "Ru", "Ru", "Ru", "Ru", "Ru", "Ru", "Ru", "Ru", "Ru", "Ru", "Ru", "Ru", "Ru", "Ru", "Ru", "Ru", "Ru", "Ru", "Ru", "Ru", "Ru", "Ru", "Zn", "Te", "Zn", "Zn", "Te", "Te", "Te", "Te", "Zn", "Cd", "Te", "Te", "Te", "Te", "Cd", "Cd", "Cd", "Zn", "Te", "Zn", "Te", "Zn", "Te", "Zn", "Te", "Te", "Cd", "Te", "Cd", "Te", "Cd", "Te", "Cd", "Zn", "Te", "Zn", "Te", "Zn", "Te", "Zn", "Te", "Te", "Cd", "Te", "Cd", "Te", "Cd", "Te", "Cd", "Zn", "Te", "Zn", "Te", "Zn", "Te", "Zn", "Te", "Te", "Cd", "Te", "Cd", "Te", "Cd", "Te", "Cd", "Zn", "Te", "Zn", "Te", "Zn", "Te", "Zn", "Te", "Te", "Cd", "Te", "Cd", "Te", "Cd", "Te", "Cd", "Zn", "Zn", "Zn", "Te", "Te", "Zn", "Te", "Te", "Cd", "Cd", "Te", "Te", "Cd", "Te", "Te", "Cd", "Te", "Zn", "Te", "Te", "Zn", "Te", "Te", "Zn", "Zn", "Te", "Ru", "Ru", "Ru", "Ru", "Ru", "Ru", "Ru", "Ru", "Ru", "Ru", "Ru", "Ru", "Ru", "Ru", "Ru", "Ru", "Ru", "Ru", "Ru", "Ru", "Ru", "Ru", "Ru", "Ru", "Ru", "Ru", "Ru", "Ru", "Ru", "Ru", "Ru", "Ru", "Ru", "Ru", "Ru", "Ru", "Ru", "Ru", "Ru", "Ru", "Ru", "Ru", "Ru", "Ru", "Ru", "Ru", "Ru", "Ru", "Ru", "Ru", "Ru", "Ru", "Ru", "Ru", "Ru", "Ru", "Ru", "Ru", "Ru", "Ru", "Ru", "Ru", "Ru", "Ru", "Ru", "Ru", "Ru", "Ru", "Ru", "Ru", "Ru", "Ru", "Ru", "Ru", "Ru", "Ru", "Ru", "Ru", "Ru", "Ru", "Ru", "Ru", "Ru", "Ru", "Ru", "Ru", "Ru", "Ru", "Ru", "Ru"], "cartesian_positions_angstrom": [[-6.935, 5.575, -16.728], [-3.957, 9.839, -16.727], [-12.415, 6.294, -16.724], [-9.677, 5.951, -16.712], [-0.268, 2.387, -16.71], [-1.474, 4.881, -16.71], [-5.712, 3.122, -16.717], [-2.735, 7.38, -16.713], [1.243, 4.524, -16.706], [-9.414, 10.53, -16.7], [2.718, 6.667, -16.704], [-0.002, 7.01, -16.702], [-4.223, 5.261, -16.701], [-10.933, 8.428, -16.679], [-6.703, 10.186, -16.67], [-8.191, 8.065, -16.67], [-2.978, 2.756, -16.675], [-5.468, 7.725, -16.664], [-0.209, 3.96, -14.668], [-8.408, 5.03, -14.658], [1.001, 1.473, -14.65], [2.52, 3.606, -14.635], [-4.459, 2.204, -14.644], [-11.136, 5.38, -14.634], [-2.942, 4.366, -14.635], [-5.68, 4.688, -14.632], [-6.921, 7.11, -14.616], [-9.363, 12.073, -14.622], [-5.416, 9.308, -14.61], [-2.678, 8.968, -14.621], [1.248, 6.042, -14.61], [-9.654, 7.509, -14.594], [-4.185, 6.819, -14.594], [-1.435, 6.44, -14.597], [-8.12, 9.616, -14.565], [-1.672, 1.855, -14.489], [-9.77, 5.795, -12.513], [2.748, 6.43, -12.505], [-0.23, 5.536, -12.501], [-8.015, 11.426, -12.486], [-3.109, 2.911, -12.484], [-11.049, 8.434, -12.455], [-6.787, 8.569, -12.438], [-2.632, 7.485, -12.429], [-4.567, 5.504, -12.411], [-7.105, 4.297, -12.236], [-8.896, 5.06, -10.118], [-0.084, 4.939, -9.951], [-8.75, 11.219, -9.894], [-4.891, 4.868, -9.859], [2.253, 3.374, -9.861], [-6.46, 9.581, -9.706], [-2.484, 3.503, -9.613], [-8.898, 6.401, -7.773], [-6.636, 7.755, -7.704], [-4.289, 6.446, -7.752], [-2.271, 8.06, -8.012], [-13.378, 6.437, -7.758], [-11.137, 7.849, -7.826], [-0.191, 6.534, -7.702], [-2.267, 1.413, -7.813], [-8.936, 4.912, -5.585], [-6.702, 9.564, -5.585], [-4.468, 4.912, -5.585], [-6.702, 3.188, -5.585], [-8.936, 11.288, -5.585], [2.234, 3.188, -5.585], [0.0, 4.912, -5.585], [-2.234, 3.188, -5.585], [-8.936, 6.376, -3.351], [-6.702, 7.841, -3.351], [-4.468, 6.376, -3.351], [-2.234, 7.841, -3.351], [-13.403, 6.376, -3.351], [-11.169, 7.841, -3.351], [0.0, 6.376, -3.351], [-2.234, 1.464, -3.351], [-8.936, 4.912, -1.117], [-6.702, 9.564, -1.117], [-4.468, 4.912, -1.117], [-6.702, 3.188, -1.117], [-8.936, 11.288, -1.117], [2.234, 3.188, -1.117], [0.0, 4.912, -1.117], [-2.234, 3.188, -1.117], [-8.936, 6.376, 1.117], [-6.702, 7.841, 1.117], [-4.468, 6.376, 1.117], [-2.234, 7.841, 1.117], [-13.403, 6.376, 1.117], [-11.169, 7.841, 1.117], [0.0, 6.376, 1.117], [-2.234, 1.464, 1.117], [-8.936, 4.912, 3.351], [-6.702, 9.564, 3.351], [-4.468, 4.912, 3.351], [-6.702, 3.188, 3.351], [-8.936, 11.288, 3.351], [2.234, 3.188, 3.351], [0.0, 4.912, 3.351], [-2.234, 3.188, 3.351], [-8.936, 6.376, 5.585], [-6.702, 7.841, 5.585], [-4.468, 6.376, 5.585], [-2.234, 7.841, 5.585], [-13.403, 6.376, 5.585], [-11.169, 7.841, 5.585], [0.0, 6.376, 5.585], [-2.234, 1.464, 5.585], [-8.922, 4.934, 7.821], [-6.735, 9.664, 7.722], [-4.48, 4.856, 7.768], [-6.726, 3.164, 7.806], [-9.002, 11.306, 7.834], [2.245, 3.045, 7.942], [0.058, 4.876, 7.8], [-2.188, 3.184, 7.81], [-9.057, 6.581, 9.91], [-4.566, 6.413, 9.884], [-13.319, 6.481, 10.007], [-2.195, 7.617, 9.932], [-6.725, 7.921, 9.959], [0.156, 6.271, 10.056], [-2.214, 1.509, 10.094], [-11.198, 7.978, 10.346], [-6.791, 3.197, 11.792], [-6.704, 9.877, 11.935], [-8.836, 5.032, 12.124], [-4.647, 4.956, 12.101], [-2.188, 3.437, 12.138], [-9.147, 11.162, 12.2], [0.329, 4.713, 12.19], [-10.801, 10.064, 14.418], [-0.989, 1.9, 14.591], [-8.745, 12.077, 14.628], [-3.487, 8.636, 14.632], [-4.328, 2.17, 14.644], [-5.395, 5.617, 14.669], [-10.65, 7.0, 14.68], [-6.842, 8.812, 14.676], [-8.067, 5.35, 14.708], [0.528, 5.589, 14.712], [-2.396, 5.597, 14.759], [-5.176, 7.8, 16.553], [-2.608, 2.821, 16.65], [-2.38, 7.446, 16.728], [3.093, 6.706, 16.761], [-9.37, 6.038, 16.832], [-10.591, 8.553, 16.847], [-12.082, 6.369, 16.84], [-9.108, 10.643, 16.857], [0.327, 7.084, 16.833], [-3.925, 5.308, 16.833], [-6.652, 5.675, 16.843], [-3.646, 9.984, 16.835], [-6.398, 10.308, 16.841], [1.578, 4.625, 16.865], [-5.378, 3.229, 16.831], [-1.096, 4.948, 16.874], [0.102, 2.54, 16.879], [-7.929, 8.155, 16.909], [-2.678, 1.304, 18.843], [-6.396, 8.718, 18.874], [-3.698, 8.365, 18.863], [0.03, 0.941, 18.888], [-5.182, 6.285, 18.887], [-3.91, 3.747, 18.882], [-0.97, 8.026, 18.887], [3.04, 5.181, 18.922], [-7.65, 11.208, 18.923], [-1.197, 3.405, 18.918], [-9.396, 4.477, 18.925], [-2.44, 5.897, 18.916], [-6.665, 4.131, 18.923], [-10.637, 6.969, 18.951], [-9.163, 9.094, 18.954], [-7.909, 6.586, 18.944], [1.554, 3.062, 18.959], [0.318, 5.535, 18.956], [-10.572, 8.503, 21.098], [-9.08, 10.635, 21.092], [1.601, 4.608, 21.088], [-1.144, 4.964, 21.065], [-3.876, 5.315, 21.042], [-12.068, 6.383, 21.073], [3.071, 6.742, 21.059], [0.353, 7.1, 21.056], [-2.391, 7.451, 21.045], [-5.111, 7.803, 21.053], [-7.834, 8.15, 21.069], [0.1, 2.483, 21.081], [-2.628, 2.833, 21.059], [-5.351, 3.187, 21.057], [-3.618, 9.911, 21.058], [-6.351, 10.264, 21.07], [-6.592, 5.672, 21.068], [-9.338, 6.023, 21.078], [1.535, 3.058, 23.22], [3.027, 5.187, 23.212], [0.292, 5.541, 23.2], [-2.44, 5.897, 23.191], [-5.158, 6.245, 23.196], [0.047, 0.932, 23.208], [-2.68, 1.286, 23.199], [-0.947, 8.017, 23.196], [-3.67, 8.372, 23.2], [-6.402, 8.723, 23.204], [-9.132, 9.079, 23.214], [-1.196, 3.414, 23.202], [-3.921, 3.767, 23.197], [-6.651, 4.118, 23.196], [-9.382, 4.471, 23.206], [-7.642, 11.204, 23.212], [-7.895, 6.599, 23.203], [-10.626, 6.951, 23.217], [-10.567, 8.497, 25.345], [-9.086, 10.636, 25.348], [1.586, 4.615, 25.339], [-1.152, 4.968, 25.341], [-3.864, 5.319, 25.329], [-12.055, 6.373, 25.349], [3.081, 6.729, 25.34], [0.355, 7.081, 25.324], [-2.379, 7.44, 25.343], [-5.099, 7.796, 25.323], [-7.841, 8.151, 25.332], [0.092, 2.481, 25.35], [-2.63, 2.836, 25.338], [-5.359, 3.193, 25.339], [-3.625, 9.93, 25.34], [-6.351, 10.277, 25.346], [-6.594, 5.67, 25.328], [-9.333, 6.022, 25.341]]}, "structure_relaxed_in_r2scan": {"lattice_angstrom": [[4.468, 6.376, 0.0], [-13.403, 6.376, 0.0], [0.545, 3.154, 44.162]], "species": ["Ru", "Ru", "Ru", "Ru", "Ru", "Ru", "Ru", "Ru", "Ru", "Ru", "Ru", "Ru", "Ru", "Ru", "Ru", "Ru", "Ru", "Ru", "Ru", "Ru", "Ru", "Ru", "Ru", "Ru", "Ru", "Ru", "Ru", "Ru", "Ru", "Ru", "Ru", "Ru", "Ru", "Ru", "Ru", "Ru", "Zn", "Te", "Zn", "Zn", "Te", "Te", "Te", "Te", "Zn", "Cd", "Te", "Te", "Te", "Te", "Cd", "Cd", "Cd", "Zn", "Te", "Zn", "Te", "Zn", "Te", "Zn", "Te", "Te", "Cd", "Te", "Cd", "Te", "Cd", "Te", "Cd", "Zn", "Te", "Zn", "Te", "Zn", "Te", "Zn", "Te", "Te", "Cd", "Te", "Cd", "Te", "Cd", "Te", "Cd", "Zn", "Te", "Zn", "Te", "Zn", "Te", "Zn", "Te", "Te", "Cd", "Te", "Cd", "Te", "Cd", "Te", "Cd", "Zn", "Te", "Zn", "Te", "Zn", "Te", "Zn", "Te", "Te", "Cd", "Te", "Cd", "Te", "Cd", "Te", "Cd", "Zn", "Zn", "Zn", "Te", "Te", "Zn", "Te", "Te", "Cd", "Cd", "Te", "Te", "Cd", "Te", "Te", "Cd", "Te", "Zn", "Te", "Te", "Zn", "Te", "Te", "Zn", "Zn", "Te", "Ru", "Ru", "Ru", "Ru", "Ru", "Ru", "Ru", "Ru", "Ru", "Ru", "Ru", "Ru", "Ru", "Ru", "Ru", "Ru", "Ru", "Ru", "Ru", "Ru", "Ru", "Ru", "Ru", "Ru", "Ru", "Ru", "Ru", "Ru", "Ru", "Ru", "Ru", "Ru", "Ru", "Ru", "Ru", "Ru", "Ru", "Ru", "Ru", "Ru", "Ru", "Ru", "Ru", "Ru", "Ru", "Ru", "Ru", "Ru", "Ru", "Ru", "Ru", "Ru", "Ru", "Ru", "Ru", "Ru", "Ru", "Ru", "Ru", "Ru", "Ru", "Ru", "Ru", "Ru", "Ru", "Ru", "Ru", "Ru", "Ru", "Ru", "Ru", "Ru", "Ru", "Ru", "Ru", "Ru", "Ru", "Ru", "Ru", "Ru", "Ru", "Ru", "Ru", "Ru", "Ru", "Ru", "Ru", "Ru", "Ru", "Ru"], "cartesian_positions_angstrom": [[-6.944, 5.565, -16.714], [-3.963, 9.829, -16.715], [-12.416, 6.283, -16.717], [-9.675, 5.931, -16.7], [-0.264, 2.381, -16.697], [-1.474, 4.862, -16.7], [-5.709, 3.103, -16.706], [-2.732, 7.361, -16.702], [1.231, 4.504, -16.701], [-9.427, 10.53, -16.7], [2.721, 6.644, -16.702], [0.002, 6.996, -16.678], [-4.232, 5.238, -16.692], [-10.933, 8.419, -16.698], [-6.701, 10.181, -16.68], [-8.199, 8.056, -16.673], [-2.982, 2.742, -16.677], [-5.458, 7.704, -16.672], [-0.217, 3.964, -14.656], [-8.417, 5.027, -14.653], [1.024, 1.469, -14.657], [2.511, 3.59, -14.644], [-4.451, 2.198, -14.64], [-11.145, 5.372, -14.645], [-2.949, 4.344, -14.652], [-5.698, 4.682, -14.629], [-6.928, 7.115, -14.634], [-9.389, 12.085, -14.642], [-5.436, 9.29, -14.624], [-2.687, 8.938, -14.625], [1.246, 6.036, -14.618], [-9.678, 7.506, -14.595], [-4.175, 6.792, -14.607], [-1.453, 6.436, -14.603], [-8.117, 9.607, -14.602], [-1.692, 1.859, -14.513], [-9.786, 5.748, -12.517], [2.761, 6.451, -12.51], [-0.226, 5.477, -12.523], [-8.01, 11.408, -12.503], [-3.086, 2.92, -12.489], [-11.066, 8.465, -12.457], [-6.836, 8.578, -12.464], [-2.625, 7.439, -12.426], [-4.67, 5.514, -12.391], [-7.179, 4.245, -12.286], [-8.88, 5.057, -10.116], [-0.06, 4.967, -9.96], [-8.724, 11.22, -9.899], [-4.855, 4.854, -9.829], [2.271, 3.401, -9.859], [-6.435, 9.596, -9.693], [-2.436, 3.528, -9.609], [-8.9, 6.408, -7.782], [-6.627, 7.752, -7.7], [-4.258, 6.446, -7.77], [-2.254, 8.074, -8.005], [-13.366, 6.434, -7.764], [-11.134, 7.861, -7.826], [-0.183, 6.551, -7.701], [-2.25, 1.42, -7.816], [-8.936, 4.912, -5.585], [-6.702, 9.564, -5.585], [-4.468, 4.912, -5.585], [-6.702, 3.188, -5.585], [-8.936, 11.288, -5.585], [2.234, 3.188, -5.585], [0.0, 4.912, -5.585], [-2.234, 3.188, -5.585], [-8.936, 6.376, -3.351], [-6.702, 7.841, -3.351], [-4.468, 6.376, -3.351], [-2.234, 7.841, -3.351], [-13.403, 6.376, -3.351], [-11.169, 7.841, -3.351], [0.0, 6.376, -3.351], [-2.234, 1.464, -3.351], [-8.936, 4.912, -1.117], [-6.702, 9.564, -1.117], [-4.468, 4.912, -1.117], [-6.702, 3.188, -1.117], [-8.936, 11.288, -1.117], [2.234, 3.188, -1.117], [0.0, 4.912, -1.117], [-2.234, 3.188, -1.117], [-8.936, 6.376, 1.117], [-6.702, 7.841, 1.117], [-4.468, 6.376, 1.117], [-2.234, 7.841, 1.117], [-13.403, 6.376, 1.117], [-11.169, 7.841, 1.117], [0.0, 6.376, 1.117], [-2.234, 1.464, 1.117], [-8.936, 4.912, 3.351], [-6.702, 9.564, 3.351], [-4.468, 4.912, 3.351], [-6.702, 3.188, 3.351], [-8.936, 11.288, 3.351], [2.234, 3.188, 3.351], [0.0, 4.912, 3.351], [-2.234, 3.188, 3.351], [-8.936, 6.376, 5.585], [-6.702, 7.841, 5.585], [-4.468, 6.376, 5.585], [-2.234, 7.841, 5.585], [-13.403, 6.376, 5.585], [-11.169, 7.841, 5.585], [0.0, 6.376, 5.585], [-2.234, 1.464, 5.585], [-8.922, 4.937, 7.818], [-6.733, 9.658, 7.739], [-4.49, 4.856, 7.764], [-6.734, 3.153, 7.824], [-8.994, 11.306, 7.829], [2.244, 3.049, 7.949], [0.059, 4.882, 7.793], [-2.192, 3.195, 7.809], [-9.055, 6.582, 9.91], [-4.597, 6.397, 9.898], [-13.302, 6.472, 10.016], [-2.223, 7.611, 9.935], [-6.729, 7.935, 9.983], [0.138, 6.291, 10.054], [-2.206, 1.5, 10.066], [-11.192, 7.979, 10.34], [-6.807, 3.198, 11.79], [-6.694, 9.906, 11.964], [-8.823, 5.052, 12.137], [-4.643, 4.913, 12.107], [-2.146, 3.501, 12.029], [-9.129, 11.202, 12.219], [0.344, 4.743, 12.167], [-10.743, 10.06, 14.489], [-1.048, 1.922, 14.622], [-8.787, 12.068, 14.681], [-3.504, 8.634, 14.654], [-4.381, 2.178, 14.686], [-5.394, 5.423, 14.702], [-10.647, 6.991, 14.707], [-6.829, 8.834, 14.71], [-8.08, 5.31, 14.732], [0.513, 5.51, 14.718], [-2.4, 5.622, 14.766], [-5.184, 7.82, 16.637], [-2.626, 2.81, 16.706], [-2.4, 7.471, 16.745], [3.09, 6.727, 16.814], [-9.377, 6.055, 16.853], [-10.594, 8.544, 16.873], [-12.08, 6.378, 16.874], [-9.116, 10.664, 16.874], [0.321, 7.095, 16.862], [-3.913, 5.325, 16.874], [-6.654, 5.681, 16.86], [-3.641, 9.98, 16.869], [-6.394, 10.299, 16.876], [1.572, 4.635, 16.866], [-5.361, 3.233, 16.873], [-1.119, 4.964, 16.88], [0.094, 2.542, 16.889], [-7.903, 8.165, 16.936], [-2.68, 1.304, 18.878], [-6.408, 8.73, 18.923], [-3.695, 8.379, 18.895], [0.041, 0.945, 18.904], [-5.176, 6.286, 18.894], [-3.915, 3.756, 18.924], [-0.965, 8.023, 18.906], [3.04, 5.181, 18.931], [-7.657, 11.211, 18.937], [-1.198, 3.413, 18.926], [-9.398, 4.48, 18.932], [-2.433, 5.894, 18.933], [-6.661, 4.141, 18.938], [-10.634, 6.97, 18.958], [-9.154, 9.097, 18.96], [-7.903, 6.596, 18.95], [1.545, 3.072, 18.955], [0.308, 5.537, 18.953], [-10.572, 8.513, 21.067], [-9.078, 10.638, 21.06], [1.599, 4.614, 21.048], [-1.144, 4.969, 21.054], [-3.872, 5.321, 21.037], [-12.066, 6.386, 21.052], [3.074, 6.746, 21.035], [0.353, 7.1, 21.044], [-2.39, 7.453, 21.026], [-5.109, 7.802, 21.04], [-7.832, 8.152, 21.059], [0.099, 2.489, 21.053], [-2.626, 2.835, 21.043], [-5.352, 3.192, 21.041], [-3.616, 9.92, 21.044], [-6.349, 10.273, 21.066], [-6.59, 5.678, 21.045], [-9.332, 6.023, 21.05], [1.557, 3.051, 23.204], [3.05, 5.175, 23.191], [0.318, 5.527, 23.188], [-2.414, 5.888, 23.183], [-5.139, 6.238, 23.186], [0.071, 0.924, 23.196], [-2.66, 1.277, 23.194], [-0.926, 8.01, 23.183], [-3.646, 8.358, 23.199], [-6.377, 8.713, 23.204], [-9.112, 9.071, 23.201], [-1.173, 3.402, 23.184], [-3.902, 3.756, 23.2], [-6.629, 4.107, 23.183], [-9.356, 4.461, 23.189], [-7.623, 11.196, 23.2], [-7.873, 6.589, 23.19], [-10.597, 6.938, 23.202], [-10.568, 8.501, 25.34], [-9.082, 10.64, 25.347], [1.59, 4.617, 25.336], [-1.142, 4.968, 25.35], [-3.855, 5.319, 25.333], [-12.058, 6.381, 25.344], [3.086, 6.734, 25.336], [0.353, 7.086, 25.336], [-2.375, 7.438, 25.341], [-5.098, 7.798, 25.336], [-7.838, 8.154, 25.344], [0.099, 2.486, 25.351], [-2.629, 2.836, 25.339], [-5.348, 3.194, 25.352], [-3.615, 9.926, 25.35], [-6.347, 10.282, 25.356], [-6.589, 5.67, 25.338], [-9.327, 6.023, 25.342]]}}], "notes_on_the_results": {"notes": ["the search could add or remove atoms at the chemical potentials given, as if from a reservoir, and the interface energy includes what that gained; had the two crystals been their only source, with pure elements left over or the alloy's proportions shifted, the same cells would give 1.77 J/m², or less if those elements reacted in turn"]}, "run_times": ["structure search with the learned potential PET-MAD, 7 runs (223 to 263 atoms): 659 to 1,250 s each on 16 vCPUs (AMD EPYC, Intel Xeon).", "r²SCAN relaxation in our DFT code, 2 runs (225 to 233 atoms): 989 to 1,858 s each on 60 vCPUs (Intel Xeon).", "r²SCAN single point in our DFT code (225 atoms): 809 s on 60 vCPUs (AMD EPYC).", "r²SCAN single point in our DFT code (233 atoms): 635 s on 60 vCPUs (Intel Xeon)."]}